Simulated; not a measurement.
{"property": "capture of carriers at a defect's level", "host": "β-Ga₂O₃", "formula": "Ga2O3", "space_group": "C2/m", "defect": "Ca on a site of Ga next to a vacancy of Ga", "symbol": "Ca_Ga–v_Ga", "level": "(+3/+2)", "lies_on": "site 1 of Ga's 2 kinds (4 O at a mean 1.84 Å in the crystal) and site 1 of Ga's 2 kinds (4 O at a mean 1.84 Å in the crystal)", "series": ["Capture at the levels of Ca_Ga–v_Ga in β-Ga₂O₃", "Capture at the (+3/+2) level of Ca_Ga in β-Ga₂O₃, alone and with a neighbouring defect", "Capture at the (+3/+2) level of v_Ga in β-Ga₂O₃, alone and with a neighbouring defect"], "method": "Every value is calculated by DFT, and not measured, in our plane-wave PAW DFT code. Each is under its method's name: the screened hybrid HSE06; DD-r²SCAN, which is r²SCAN with a share of 1/ε∞ = 0.265 of unscreened exact exchange; the middle-range hybrid HISS; or plain r²SCAN, whose gap is too narrow. The cell has 170 sites, on r²SCAN's lattice, with one mean-value k-point and smooth cutoffs centred on 510 eV (HSE06 and HISS) and 540 eV (DD-r²SCAN and r²SCAN). Each charge's start came from a search of many sites, shapes and spins in r²SCAN and HSE06, on an earlier build. HSE06 relaxed those starts. To find two states that a downhill path joins, one charge's structure is then given the other charge and relaxed. Each method relaxed both states at those spins, and followed each along the line through the minima, with closed shells kept unpolarised. Lower electronic states were searched for at both minima's structures, and not at the other points. The points take a looser SCF tolerance than the default, which moved a test's energy by under 0.2 meV. Where the carrier leaves its orbital on the defect, the difference of the two curves is extended as a straight line. Levels have Kumagai and Oba's correction (Phys. Rev. B 89, 195205), and count from that method's own band edges. The ions beyond the cell are added, as a second vibration that a point charge displaces, to the relaxation energies, Huang–Rhys factors, light, barriers and cross-sections. Cross-sections follow Alkauskas, Yan and Van de Walle (Phys. Rev. B 90, 075202), on each method's anharmonic curves. All take HSE06's electron–phonon coupling with the bands within 26 meV of the edge, uncorrected for the cell's charge, and a point charge's Sommerfeld factor at HSE06's harmonic mean mass. That analysis is by our own code. There is no spin–orbit coupling, dispersion term, vibrational entropy or narrowing of the gap by vibrations.", "lab_check": {"result": "This kind missed most of the marks that were set before it was compared with measurements. Only its levels passed. The figures are HSE06's, mostly for Si, Ge and GaN, and no gate oxide or silicon nitride was checked.", "levels": "Passed in HSE06 and DD-r²SCAN, and missed in the other two. 55 of 57 were found, and missed by 0.13 eV on average (10% of the gap), and by up to 0.67. DD-r²SCAN's missed by 0.13, HISS's by 0.18 and r²SCAN's by 0.28. Differences within a host missed by 0.14 eV, which is 90% of their mean size, though those over 0.2 eV had the right sign in 93% of pairs. The only three in oxides (Ga₂O₃ and ZnO) were all about 0.4 eV too shallow (34 to 71% of their depth). HSE06's gaps of GaN and AlN are 8% too narrow, and the other hybrids' 5 to 16% too wide. Oxides' gaps may be further off.", "relaxation_energies": "Missed. 20 were too large by 0.17 eV on average (53% of the measured mean), as an offset and not a factor, and the other hybrids' were larger still. In GaN about 0.07 eV of that comes from how the measured ones are defined. Changes within a host were good to 28%, and those over 0.1 eV had the right sign in 96% of pairs. Ten phonon energies were 37% too low, largely as they leave out the ions beyond the cell.", "light": "Missed. All 16 energies were too low, by 0.45 eV on average (17%; DD-r²SCAN's missed by 12% and HISS's by 11%) and by up to 1.3 in ZnO, though changes over 0.2 eV within a host all had the right sign. Ten widths in GaN were within 11% on average, but their order was unreliable.", "cross_sections": "Missed badly. 30 of 44 got a value. The 16 that release under three times their relaxation energy were off by a median factor of 10, and by up to 10⁵. The other 14 were off by a median factor of about 6,000, and by up to 10¹⁰ or more, nearly all too low, as were all 7 at attractive centres.", "barriers": "Missed. The cross-sections' own had a value for only 11, which missed by 0.02 eV on average, or as much as their size. Of the 16 classical barriers on the curves, 8 were under 0.1 eV, and the rest were 0.12 to 2.3 eV. So a high barrier or a small cross-section here doesn't show that the real capture is slow."}, "known_error": "A random sample, of 69 levels of 25 defects, was repeated in HSE06 in a cell about twice as large, at one k-point. In gaps over 2 eV the levels moved by 0.3% of the gap on average, the relaxation energies by 1.5% of their mean and the barriers by 5% of theirs. In narrower gaps those were 1.3%, 7% and 27%, the last mostly in a few cases. Cross-sections typically moved under twofold, but at worst by over 10⁵ (in Ge). By the later, fuller set of those repeats, about one in nine distances between the minima, and one in seven Huang–Rhys factors, moved by 10% or more. Searching 26 crossings in all coordinates changed their barriers by about 20% of their mean, and lowered 5 by over 0.1 eV. In a small cell, VASP's HSE06 repeated 172 sums of the two relaxation energies to 0.3% of their mean in the wider gaps, and to 0.5% in the narrower. In one more it ended in another electronic state, and was 55% higher. A barrier that rests on an extended curve is rough. Searching 61 defects again, with three times the random moves, found a lower state at 7 of their 183 stable charges (4%).", "definitions": "Q is the mass-weighted distance along the straight line from the higher charge's minimum (x = 0) to the lower's (x = 1). A charge's relaxation energy is its energy at the other's structure above its own minimum. Its phonon energy is from the cell's curvature along Q about that minimum, and its Huang–Rhys factor counts the phonons in its relaxation. A barrier on the curves is the least classical energy at which the two states meet, with the carrier at its band's edge. Tunnelling or a crossing off the line can make a real activation energy far lower, and a repulsive centre's field adds to it. Marcus's is (released − λ)²/4λ, for the mean relaxation energy λ, where the two are within twofold. A capture is inverted if it releases more than the final charge's relaxation energy. Light's energies are vertical ones, between the level and that band's edge. They're given where they lie in the gap and both charges keep the carrier on the defect, and don't show that it glows. A width is at half height, for a Gaussian. It takes one vibration along the line for all those in the cell, and so is narrower than they would give wherever soft and stiff ones both take part. A cross-section is for direct capture by many phonons alone, into one final structure, and is the coefficient over √(3kT/m), with the density-of-states mass. It leaves out capture through excited or hydrogen-like states, other vibrations, Auger capture and light, so a real one can be far larger. The carrier is taken to be in its band, though many oxides trap holes by themselves. A host's atom between the sites, with an empty site beside it, has sometimes just swung aside by about 1 Å, with its bonds whole. A small v is a vacancy.", "notes_with_values_in_HSE06_unless_they_name_another_method": ["In this host HSE06 traps a hole with no defect, about 0.24 eV from its band's edge. So a defect binds one only by as much as its level is deeper than that.", "Some of these results are doubtful; see the notes after them."], "band_gap_eV": {"HSE06": 4.21, "DD-r²SCAN": 5.54, "HISS": 5.39, "r²SCAN": 3.02}, "level_above_valence_band_eV": {"HSE06": 0.54, "DD-r²SCAN": 0.93, "HISS": 1.05, "r²SCAN": -0.55}, "distance_between_the_minima_u½Å": {"HSE06": 4.36, "DD-r²SCAN": 4.48, "HISS": 4.58, "r²SCAN": 4.13}, "longest_move_of_an_atom_Å": {"HSE06": 0.69, "DD-r²SCAN": 0.7, "HISS": 0.71, "r²SCAN": 0.65}, "part_of_each_relaxation_energy_from_ions_beyond_the_cell_eV": 0.3, "states": [{"charge": 3, "net_spin_μB": 3, "structure_in_HSE06": "One Ca lies between the sites, with 6 O at 2.16 to 2.34 Å. A 4-fold site of Ga is empty, 1.69 Å from the Ca. A 4-fold site of Ga is empty, 1.58 Å from the Ca. The two empty sites are 3.04 Å apart. Of the host's other atoms, these have drawn together: O–O from 2.81 to 1.46 Å and O–O from 2.81 to 1.44 Å. Of the host's other atoms, these have drawn apart: Ga–O from 1.94 to 2.55 Å.", "relaxation_is_a_rough_one_from_an_extended_curve_in": "HSE06, DD-r²SCAN and r²SCAN", "relaxation_energy_eV": {"HSE06": 3.14, "DD-r²SCAN": 2.26, "HISS": 1.89, "r²SCAN": 3.79}, "phonon_energy_meV": {"HSE06": 91, "DD-r²SCAN": 92, "r²SCAN": 79}, "Huang_Rhys_factor": {"HSE06": 35.0, "DD-r²SCAN": 25.0, "r²SCAN": 48.0}}, {"charge": 2, "net_spin_μB": 4, "structure_in_HSE06": "One Ca lies between the sites, with 6 O at 2.15 to 2.34 Å. A 4-fold site of Ga is empty, 1.65 Å from the Ca. A 4-fold site of Ga is empty, 1.61 Å from the Ca. The two empty sites are 3.04 Å apart. Of the host's other atoms, these have drawn together: O–O from 2.81 to 1.44 Å. Of the host's other atoms, these have drawn apart: Ga–O from 1.94 to 2.55 Å.", "relaxation_is_a_rough_one_from_an_extended_curve_in": "HSE06, DD-r²SCAN and r²SCAN", "relaxation_energy_eV": {"HSE06": 4.27, "DD-r²SCAN": 4.61, "r²SCAN": 3.71}, "phonon_energy_meV": {"HSE06": 28, "DD-r²SCAN": 30, "r²SCAN": 27}, "Huang_Rhys_factor": {"HSE06": 150.0, "DD-r²SCAN": 150.0, "r²SCAN": 130.0}}], "electron_capture": {"reaction": "Ca_Ga–v_Ga(+3) + e⁻ → Ca_Ga–v_Ga(+2)", "centre": "attractive", "energy_released_eV": {"HSE06": 3.67, "DD-r²SCAN": 4.61, "HISS": 4.34, "r²SCAN": 3.57}, "barrier_rests_on_an_extended_curve_in": "HSE06, DD-r²SCAN and r²SCAN", "barrier_on_the_curves_eV": {"HSE06": 0.03, "DD-r²SCAN": "0.0 to 0.6, by where the extension begins", "r²SCAN": 0.0}, "Marcus's_barrier_eV": {"HSE06": 0.0, "r²SCAN": 0.0}, "no_cross_section": "No usable electron–phonon coupling was obtained."}, "hole_capture": {"reaction": "Ca_Ga–v_Ga(+2) + h⁺ → Ca_Ga–v_Ga(+3)", "centre": "repulsive", "energy_released_eV": {"HSE06": 0.54, "DD-r²SCAN": 0.93, "HISS": 1.05, "r²SCAN": -0.55}, "Marcus's_barrier_eV": {"HSE06": 0.68, "r²SCAN": 1.23}, "no_cross_section": "No usable electron–phonon coupling was obtained."}, "agreement_between_methods": {"the_level_lies": {"in the gap's lower half": "HSE06, DD-r²SCAN and HISS", "outside the gap": "r²SCAN"}, "the_lower_barrier_on_the_curves_is": {"the electron's": "HSE06 and r²SCAN"}, "the_electron's_capture_is": {"not inverted": "HSE06 and r²SCAN", "inverted": "DD-r²SCAN"}, "the_hole's_capture_is": {"not inverted": "HSE06, DD-r²SCAN and r²SCAN"}, "range_of_λ_among_the_hybrids_as_percent_of_its_mean": 8}, "atoms_in_HSE06": {"orbital_that_takes_the_carrier": "By Löwdin's projections at x = 0.5 and one k-point, which can make like atoms differ, it has 57% on O9 (mostly p) and 24% on O6 (mostly p), and 5% on the half of the atoms that is furthest from the defect.", "bonds_and_near_distances_that_change_most_Å_from_+3_to_+2": ["O6–O9 1.459 → 2.582", "O2–O6 3.557 → 3.050", "Ga1–O9 2.296 → 1.976", "O9–Ga4 2.018 → 1.854", "Ga3–O9 1.991 → 1.828", "O4–O6 2.973 → 3.134", "O6–Ga2 2.117 → 2.007", "Ga1–O10 1.931 → 2.027", "O2–O7 3.708 → 3.772"], "columns": "atom | place at x = 0, in Å from the defect's middle | move to x = 1, in Å | moments at x = 0 and 1, in μB | Bader charges likewise", "nearest_atoms": ["Ca1 | -0.40 0.04 -0.07 | 0.01 -0.04 0.00 | 0.02 0.02 | 1.63 1.63", "O1 | 1.20 2.97 0.36 | 0.01 0.01 0.01 | 0.84 0.84 | -0.74 -0.75", "O2 | -0.19 -1.50 -1.83 | -0.04 -0.01 -0.03 | 0.86 0.85 | -0.77 -0.77", "O3 | -0.23 1.49 -1.88 | 0.00 -0.01 0.01 | 0.85 0.85 | -0.77 -0.77", "O4 | -1.30 -1.48 1.43 | 0.02 0.02 0.02 | 0.00 0.00 | -1.34 -1.34", "O5 | -1.29 1.43 1.46 | 0.00 0.00 -0.01 | 0.00 0.00 | -1.34 -1.35", "O7 | 1.32 -0.07 1.24 | 0.00 0.04 0.01 | 0.00 0.00 | -0.66 -0.67", "O8 | -2.67 -0.01 -0.54 | 0.00 0.00 0.00 | 0.01 0.01 | -1.36 -1.36", "O9 | 0.84 -3.10 2.47 | -0.17 0.03 0.42 | 0.00 0.07 | -0.75 -1.29", "Ga1 | -1.44 -2.98 2.66 | 0.15 0.00 0.04 | 0.00 0.00 | 2.04 2.06", "Ga2 | 3.25 -3.06 0.72 | -0.04 0.00 -0.04 | 0.00 0.01 | 2.05 2.05", "Ga3 | 1.83 -1.60 3.31 | -0.09 -0.06 0.01 | 0.00 0.00 | 1.98 1.99", "O10 | -3.28 -3.08 2.07 | 0.07 0.00 0.00 | 0.00 0.00 | -1.35 -1.35", "Ga4 | 1.71 -4.72 3.31 | -0.11 0.10 0.02 | 0.00 0.00 | 1.97 1.98"]}, "curves_in_HSE06": {"columns": "x | Q in u½Å | the cell's energy in eV above its own minimum, of Ca_Ga–v_Ga(+3) | of Ca_Ga–v_Ga(+2). Brackets mark a point that the curve leaves out, as one charge's electrons are changing their state there or before it, and a dash one that wasn't obtained.", "points": ["-0.29 | -1.28 | 2.671 | (6.249)", "-0.23 | -1.02 | 1.452 | (5.029)", "-0.17 | -0.72 | 0.625 | (4.198)", "-0.12 | -0.53 | 0.305 | (3.874)", "0.00 | 0.00 | 0.000 | (3.509)", "0.17 | 0.73 | 0.312 | 2.304", "0.33 | 1.45 | 0.903 | 1.166", "0.50 | 2.18 | 1.292 | 0.541", "0.67 | 2.91 | (1.341) | 0.211", "0.83 | 3.63 | (1.196) | 0.049", "1.00 | 4.36 | (1.147) | 0.000", "1.28 | 5.57 | (1.271) | 0.134", "1.59 | 6.91 | (1.736) | 0.617", "1.87 | 8.15 | (2.509) | 1.411", "2.17 | 9.44 | (3.693) | 2.617"]}, "host_crystal": {"primitive_cell_Å": ["0.0000 3.0398 0.0000", "-1.3888 0.0000 5.6410", "6.1283 -1.5199 0.0022"], "supercell_matrix": [[-2, -2, -1], [-4, 1, 0], [1, -1, -2]], "nearest_image_Å": 12.6, "means_over_directions_in_r²SCAN": {"optical_permittivity": 3.78, "static_permittivity": 11.0, "mean_longitudinal_optical_phonon_meV": 80}, "masses_of_one_band_and_valley_in_HSE06": {"electron": {"density_of_states": 0.27, "harmonic_mean": 0.27}, "hole": {"density_of_states": 3.7, "harmonic_mean": 3.6}}}, "notes_on_the_results": {"notes_with_values_in_HSE06_unless_they_name_another_method": ["In Ca_Ga–v_Ga(+3), Ca has left its site.", "The search for starts, in HSE06 or r²SCAN, met a state well under its own lowest Ca_Ga–v_Ga(+3), at this charge or another, in which the host had rearranged further or another defect had formed. That state wasn't taken as a start.", "In the search for starts Ca_Ga–v_Ga(+3) had another spin within 0.1 eV, so its spin is undecided.", "In r²SCAN the search's lowest Ca_Ga–v_Ga(+3) had a net spin of 1 μB, but that method's values here are at HSE06's spin.", "In Ca_Ga–v_Ga(+2), Ca has left its site.", "Ca_Ga–v_Ga(+2) is never the lowest charge (a negative U), by at least 0.32 eV: +3 and +1 are equal at 0.21 eV from the valence band's edge, though their lowest states and its own aren't all on one kind of site.", "The search for starts, in HSE06 or r²SCAN, met a state well under its own lowest Ca_Ga–v_Ga(+2), at this charge or another, in which the host had rearranged further or another defect had formed. That state wasn't taken as a start.", "In the search for starts Ca_Ga–v_Ga(+2) had another spin within 0.1 eV, so its spin is undecided.", "In HSE06, DD-r²SCAN and r²SCAN an atom moves by over 0.6 Å, so one straight vibration describes the change only roughly.", "In HISS the two states didn't keep one localised orbital and their own minima along the line, so there are no curves.", "In r²SCAN the level lies outside the gap, so one of the two charges would give up its carrier to a band."]}, "run_times": ["HSE06 relaxation and search for lower electronic states in our DFT code, 3 runs (169 atoms): 31 to 42 s each on one H100.", "HSE06 in our DFT code: both charges' relaxations, the points of both curves, and the searches for lower electronic states (169 atoms): 437 s on one H100.", "HSE06 relaxation of the perfect supercell, and band edges in the primitive cell, in our DFT code (170 atoms): 19 s on one H200.", "DD-r²SCAN in our DFT code: both charges' relaxations, the points of both curves, and the searches for lower electronic states (169 atoms): 628 s on one H100.", "DD-r²SCAN relaxation of the perfect supercell, and band edges in the primitive cell, in our DFT code (170 atoms): 17 s on one H200.", "HISS in our DFT code: both charges' relaxations, the points of both curves, and the searches for lower electronic states (169 atoms): 583 s on one H100.", "HISS relaxation of the perfect supercell, and band edges in the primitive cell, in our DFT code (170 atoms): 51 s on one H200.", "r²SCAN in our DFT code: both charges' relaxations, the points of both curves, and the searches for lower electronic states (169 atoms): 2,087 s on 32 vCPUs (Intel Xeon Platinum 8488C).", "r²SCAN relaxation of the perfect supercell, and band edges in the primitive cell, in our DFT code (170 atoms): 20 s on 32 vCPUs (AMD EPYC)."]}